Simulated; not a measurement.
{"formula": "SrCaSn", "space_group": "F-43m", "property": "band gap", "method": {"name": "HSE06, without phonons or spin–orbit coupling, but for the values that name the coupling", "program": "dft", "known_error": "In our tests on 150 semiconductors to which it gave 1 to 4 eV, HSE06 missed the measured gap by 0.3 eV on average, and was up to about 1 eV too narrow in ionic ones."}, "notes": ["The change that spin–orbit coupling makes to the gap is from HSE06 made self-consistent with it.", "In our tests on 16 gaps under 4 eV, HSE06 with the coupling was 0.2 eV narrower than measured on average, and it can be 1 eV narrower in an ionic crystal.", "Coordinates of k are in the reciprocal axes of the conventional cell."], "values": {"band_gap_eV": 1.04, "gap_type": "direct", "valence_top_at": "X", "conduction_bottom_at": "X", "least_direct_gap_eV": 1.04, "band_gap_with_spin_orbit_eV": 0.97, "least_direct_gap_with_spin_orbit_eV": 0.97}, "structure": {"cell": {"a": 7.784}, "sites": [["Sr", "4a", 0, 0, 0], ["Ca", "4b", 0.5, 0.5, 0.5], ["Sn", "4c", 0.25, 0.25, 0.25]], "relaxed_in": "r²SCAN", "starting_structure": "a calculated one from the Open Quantum Materials Database"}, "ground_state": {"method": "r²SCAN", "program": "dft", "energy_above_hull_meV_per_atom": 74, "band_gap_eV": 0.84, "band_gap_with_spin_orbit_eV": 0.76, "magnetic_order": "none"}, "notes_on_the_results": {"notes": ["The valence bands are as high at a point near k = (1, 0.2, 0.2), to within 0.01 eV.", "The remaining notes are on the crystal's structure and ground state.", "The crystal lies 74 meV per atom above another structure of this formula, a measured one (COD 1528699) in space group Pnma."]}, "run_times": {"this_property": ["HSE06 single point with band energies, 3 runs (3 atoms): from 6 s (3×3×3 k-mesh, bands at 2 k-points) to 13 s (5×5×5 k-mesh, bands at 3 k-points) on 16 vCPUs (Intel Xeon), summing to 28 s.", "HSE06+SOC single point with band energies (3 atoms, 3×3×3 k-mesh, bands at 2 k-points): 27 s on 16 vCPUs (Intel Xeon).", "Together these used 15 vCPU-minutes."]}}